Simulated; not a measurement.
{"formula": "Na2UTeO7", "space_group": "Ama2", "property": "dielectric response", "method": {"name": "r²SCAN perturbation theory, at 0 K", "program": "dft", "known_error": "In our tests against measurements, in r²SCAN, electronic permittivities under 5, in transition metals' compounds, were typically 10% off (4 crystals), and static ones under 20 were 4% off (85, mostly measured at room temperature), but no tested crystal had Pa or a heavier actinide."}, "notes": ["The indices and the reflectance, at normal incidence, hold well below the gap and above the vibrations, and the polarisability is by Clausius and Mossotti's relation. A single permittivity is a mean over directions, and the single index and the reflectance follow from the mean electronic permittivity. The principal indices are listed lowest first, and the birefringence is their spread.", "Tensors have x along a and y in the plane of a and b, and a Born tensor is that of the atom at its site's listed position, with a row for each direction of the field. An element's sites are numbered in the structure's order.", "The listed frequencies are harmonic, at Γ and transverse, with each degenerate set given once. Stability away from Γ wasn't calculated.", "The static permittivity is for a cell that keeps its shape, so it leaves out any part from a piezoelectric strain.", "The values leave out spin–orbit coupling.", "The remaining notes are on the crystal's structure and ground state.", "Where empty 5f levels set the gap, that in r²SCAN can be far narrower than a hybrid functional's, and we haven't tested it against measurement.", "With spin–orbit coupling a gap in r²SCAN is usually too narrow, so it needn't be nearer the real one than the gap without."], "values": {"static_permittivity": 12.8, "electronic_permittivity": 3.73, "ionic_permittivity": 9.11, "refractive_index": 1.93, "principal_refractive_indices": [1.86, 1.958, 1.975], "birefringence": 0.114, "reflectance_below_the_gap": 0.101, "electronic_polarisability_Å3_per_formula_unit": 16.8, "static_permittivity_tensor": [[13.0, 0, 0], [0, 13.7, 0], [0, 0, 11.9]], "electronic_permittivity_tensor": [[3.83, 0, 0], [0, 3.9, 0], [0, 0, 3.46]], "born_charges_e": [{"site": "Na1", "mean": 1.2, "tensor": [[1.02, 0.01, 0], [0.02, 1.32, 0], [0, 0, 1.26]]}, {"site": "Na2", "mean": 1.14, "tensor": [[1.22, 0, 0], [0, 0.9, -0.2], [0, -0.02, 1.31]]}, {"site": "U", "mean": 5.58, "tensor": [[5.57, 0, 0], [0, 5.88, 0.43], [0, 0.96, 5.29]]}, {"site": "Te", "mean": 5.83, "tensor": [[6.07, 0.83, 0], [0.01, 6.27, 0], [0, 0, 5.14]]}, {"site": "O1", "mean": -2.25, "tensor": [[-3.42, 0, 0], [0, -1.95, -0.48], [0, -0.51, -1.39]]}, {"site": "O2", "mean": -1.51, "tensor": [[-0.87, 0, 0], [0, -1.36, 0.83], [0, 0.84, -2.3]]}, {"site": "O3", "mean": -1.48, "tensor": [[-0.84, 0, 0], [0, -1.28, 0.64], [0, 0.86, -2.33]]}, {"site": "O4", "mean": -1.99, "tensor": [[-2.2, -0.94, 0.52], [-0.76, -2.17, 0.63], [0.43, 0.66, -1.6]]}, {"site": "O5", "mean": -2.26, "tensor": [[-2.17, 1.27, 0.84], [1.09, -2.73, -1.03], [0.7, -1.1, -1.89]]}], "infrared_active_frequencies_cm-1": [73, 88, 91, 106, 110, 120, 128, 140, 148, 159, 167, 173, 176, 180, 186, 196, 199, 207, 212, 222, 229, 242, 259, 265, 276, 279, 293, 300, 310, 311, 314, 357, 380, 401, 418, 431, 443, 473, 495, 614, 630, 632, 663, 665, 716, 733, 765, 774, 789, 802], "permittivity_that_each_adds": [0.48, 0.06, 0.25, 0.09, 1.03, 0.76, 0.14, 0.01, 0.06, 0.0, 0.01, 0.43, 0.01, 0.01, 0.21, 0.02, 0.05, 0.11, 0.63, 0.01, 0.07, 0.01, 0.25, 0.1, 0.79, 0.0, 0.0, 0.0, 1.13, 0.47, 0.1, 0.02, 0.39, 0.05, 0.02, 0.08, 0.19, 0.06, 0.11, 0.08, 0.06, 0.01, 0.17, 0.28, 0.01, 0.08, 0.17, 0.01, 0.0, 0.03], "other_optical_frequencies_cm-1": [79, 100, 128, 187, 225, 260, 316, 353, 389, 408, 640, 668, 805], "highest_polar_longitudinal_frequency_cm-1": 852}, "structure": {"cell": {"a": 7.534, "b": 10.406, "c": 7.531}, "sites": [["Na", "4a", 0, 0, 0], ["Na", "4b", 0.25, 0.2305, 0.2621], ["U", "4b", 0.25, 0.2373, 0.75], ["Te", "4a", 0, 0, 0.5188], ["O", "4b", 0.25, 0.0532, 0.5262], ["O", "4b", 0.25, 0.1474, 0.964], ["O", "4b", 0.25, 0.3279, 0.5401], ["O", "8c", 0.0175, 0.371, 0.1955], ["O", "8c", 0.0457, 0.3786, 0.8363]], "relaxed_in": "r²SCAN", "starting_structure": "a calculated one from the Materials Project"}, "ground_state": {"method": "r²SCAN", "program": "dft", "energy_above_hull_meV_per_atom": 0, "magnetic_order": "none"}, "notes_on_the_results": {"notes": ["Of the 9.11 that the ions add to the mean permittivity, 1.13 comes from the vibration at 310 cm⁻¹ (kinetic energy 72% O and 26% Te), 1.03 from that at 110 cm⁻¹ (49% U, 36% Na and 12% O) and 0.79 from that at 276 cm⁻¹ (84% O and 11% U). The lowest vibration that adds 0.1 or more is at 73 cm⁻¹ (57% Na and 29% U), and adds 0.48. The polar vibrations' mean frequency, weighted by what each adds and taken over inverse squares, is 158 cm⁻¹.", "The lowest optical vibration's kinetic energy is 57% Na and 29% U, and the highest one's 99% O."]}, "run_times": {"this_property": ["r²SCAN DFPT Γ-point phonons, permittivity and Born charges with their ground state (22 atoms, 60 k-points, 160-point k-mesh for the field's response in a reduced basis): 13 min on 16 vCPUs (AMD EPYC)."]}}